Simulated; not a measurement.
{"formula": "Tl3NdDy2Te6", "space_group": "C2/m", "property": "electric field gradients and quadrupole couplings", "method": {"name": "r²SCAN+rVV10", "program": "our DFT code", "known_error": "In our tests on 74 crystals, 83 quadrupole couplings of various elements lay typically 10% from the measured ones, and within 25% four times in five, though small ones can be far off."}, "notes": ["The gradients are for atoms at rest. Vzz is the tensor's principal value of largest size. A site's number counts its element's sites in the structure's order.", "Spin–orbit coupling is left out, which can move the gradients at and beside Tl and Te. In our tests it moved some heavy elements' by next to nothing, and Bi's in Bi₂Se₃ by over half.", "We haven't compared a gradient at Tl1 and Tl2 with measurement, so the known error doesn't cover it.", "The remaining notes are on the crystal's structure and ground state.", "Nd and Dy are calculated as trivalent, with their 4f electrons held in the core, so those moments and levels are left out. Their PAW files are pslibrary's, regenerated with an added f projector that was set by agreement with VASP.", "Without spin–orbit coupling, a narrow gap in r²SCAN+rVV10 of a compound of Sb, Te, Hg or Tl can be too wide as well as too narrow.", "With spin–orbit coupling a gap in r²SCAN+rVV10 is usually too narrow, so it needn't be nearer the real one than the gap without.", "The ground state's values with spin–orbit coupling are our DFT code's without it, plus the changes that VASP finds in r²SCAN, since our DFT code can't add it with our PAW files that hold 4f electrons in the core."], "caution": "The crystal's structure or ground state is in some doubt; see the notes after the results.", "values": {"sites": {"Tl1": {"Vzz_1e21_V_per_m2": -4.32, "asymmetry": 0.24}, "Tl2": {"Vzz_1e21_V_per_m2": -3.22, "asymmetry": 0.47}, "Nd": {"Vzz_1e21_V_per_m2": null}, "Dy": {"Vzz_1e21_V_per_m2": null}, "Te1": {"Vzz_1e21_V_per_m2": 3.3, "asymmetry": 0.27, "Vzz_axis": "at 53° to its shortest bond (to Dy)"}, "Te2": {"Vzz_1e21_V_per_m2": 3.42, "asymmetry": 0.19, "Vzz_axis": "at 53° to its shortest bond (to Dy)"}}}, "structure": {"cell": {"a": 7.697, "b": 13.329, "c": 8.481, "beta": 107.6}, "sites": [["Tl", "2a", 0, 0, 0], ["Tl", "4g", 0, 0.3363, 0], ["Nd", "2d", 0, 0.5, 0.5], ["Dy", "4h", 0, 0.1671, 0.5], ["Te", "4i", 0.2305, 0, 0.7161], ["Te", "8j", 0.2437, 0.3293, 0.7188]], "relaxed_in": "r²SCAN+rVV10", "starting_structure": "a calculated one from the Alexandria database"}, "ground_state": {"method": "r²SCAN+rVV10", "program": "our DFT code", "energy_above_hull_meV_per_atom": 2, "magnetic_order_without_4f_moments": "none"}, "notes_on_the_results": {"notes": ["In 10²¹ V/m², Vzz comes out as −0.56 (asymmetry 0.49) at Nd and −1.3 (asymmetry 0.30) at Dy. That isn't given as a value, since the 4f electrons are frozen as a round shell, which leaves out their own gradient.", "By Löwdin's projections, Te1's p orbital along the axis of Vzz holds 1.50 electrons, and the two across it 1.54 each on average; Te2's p orbital along the axis of Vzz holds 1.50 electrons, and the two across it 1.54 each on average. These counts move charge from anions to cations, so they compare only between sites with like neighbours, and to about 0.03 electron. In our tests an imbalance of under 0.2 electron followed the gradient poorly.", "The remaining notes are on the crystal's structure and ground state.", "The ground state's band edges weren't searched for again with spin–orbit coupling, so its gap with that may be too wide."]}, "run_times": {"this_property": ["Our DFT code, r²SCAN+rVV10 single point with electric field gradients (12 atoms, 100 k-points): 11 s on 16 vCPUs (Intel Xeon).", "Our DFT code, r²SCAN+rVV10 single point (12 atoms, 100 k-points): 32 s on 16 vCPUs (Intel Xeon).", "Together these used 11 vCPU-minutes."]}}